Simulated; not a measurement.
{"formula": "Ag2CrF8", "space_group": "P-1", "property": "refractive index and optical absorption", "method": {"name": "r²SCAN by independent particles, moved to HSE06's gap, without excitons, local fields, phonons or spin–orbit coupling", "program": "dft", "known_error": "We have no test on magnets, and in our tests on 54 other crystals with direct gaps over 1.2 eV, it missed the refractive index measured below the gap by 3% on average."}, "notes": ["HSE06 can hold up moments and open a false gap in a compound that is really a metal, as many with one d electron or a mixed valence are.", "The onsets share the error of HSE06's gap. In our tests on 44 magnetic insulators of 3d metals, HSE06 missed the measured gap, mostly an edge of absorption, by 0.7 eV on average, and was usually too wide.", "The remaining notes are on the crystal's structure and ground state.", "r²SCAN can choose the wrong magnetic order, or give one to a crystal that really has none."], "caution": "Some of these results are doubtful; see the notes after them.", "values": {"refractive_index_at_long_wavelengths": 2.72, "electronic_permittivity": 7.39, "refractive_index_at_589_nm": 4.77, "refractive_index_at_589_nm_by_polarisation": {"at 20° from c": 4.04, "at 40° from b": 3.22, "nearly perpendicular to the bc plane": 6.72}, "birefringence_at_long_wavelengths": 1.366, "birefringence_at_589_nm": 3.506, "abbe_number": null, "onset_of_direct_absorption_at_1_per_μm_eV": 1.94, "onset_above_band_gap_eV": 0.0, "onset_of_direct_absorption_at_10_per_μm_eV": 1.96, "direct_absorption_at_589_nm_per_μm": 54, "efficiency_of_an_ideal_solar_cell_0.5_μm_thick_by_direct_absorption_percent": 24.1}, "structure": {"cell": {"a": 4.219, "b": 5.315, "c": 6.708, "alpha": 68.28, "beta": 90.03, "gamma": 91.8}, "sites": [["Ag", "2i", 0.2291, 0.2916, 0.4131], ["Cr", "1a", 0, 0, 0], ["F", "2i", 0.2525, 0.0986, 0.7564], ["F", "2i", 0.2283, 0.7101, 0.1308], ["F", "2i", 0.2413, 0.2018, 0.1084], ["F", "2i", 0.2692, 0.7044, 0.5711]], "relaxed_in": "r²SCAN", "starting_structure": "a calculated one from the Alexandria database"}, "ground_state": {"method": "r²SCAN", "program": "dft", "energy_above_hull_meV_per_atom": 55, "magnetic_order": "antiferromagnetic"}, "notes_on_the_results": {"notes": ["Every transition is moved up by 1.79 eV, which makes the least direct gap 1.94 eV, as in HSE06. That is also its band gap.", "The transition across r²SCAN's least direct gap is weak: its Kane energy 2|p|²/m is 0.11 eV, as a mean over polarisations. No transition at that point up to 3.0 eV higher has a mean Kane energy of 1 eV. But absorption is strong just above that gap, so the transition across the least direct gap doesn't describe the edge.", "The polarisations' onsets lie close together: their spread, from where one reaches 1 per μm to where all do, is 0.05 eV.", "Up to 9 eV, the mean ε₂, smoothed, has peaks of 19 at 2.1 eV, 16 at 2.7 eV, 1.7 at 4.9 eV and 2.6 at 6.4 eV.", "Light of 589 nm lies above the direct gap, so the index there is the real part of a complex one, which we haven't tested and which can change fast with the wavelength. The mean index doesn't rise from 656 nm to 486, where it is 4.36 and 2.72, so it has no Abbe number.", "Sunlight (AM1.5G) offers 15.9 mA/cm² above the band gap of 1.94 eV, of which a film 500 nm thick on a mirror, with no reflection at its front, absorbs 15.9. With only the radiative loss of a perfect absorber with that gap, a film's efficiency would be 24.1%. That is as uncertain as the absorption near the edge.", "The shift exceeds the gap that it corrects, so the strength of the absorption near the edge is uncertain. Where that absorption is strong, the index is uncertain too, even at long wavelengths. In a magnet one shift for all transitions is crude, and those within an ion's own shell, which colour many such crystals, are missing.", "The remaining notes are on the crystal's structure and ground state.", "Without a U, the gap in r²SCAN of a compound with moments on an open d shell can be several times too narrow."]}, "run_times": {"this_property": ["HSE06 single point with band energies (22 atoms, 3×3×3 k-mesh, bands at 8 k-points, spin-polarised): 65 s on 16 vCPUs (AMD EPYC).", "r²SCAN single point with independent-particle optics, 2 runs (22 atoms, 336 k-points, spin-polarised): 2.0 min (1 k-point for the optics, 36 empty bands) and 54 min (73 empty bands) on 16 vCPUs (AMD EPYC).", "Together these used 15 vCPU-hours."]}}